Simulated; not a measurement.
{"material": "amorphous Fe₆₅Co₂₄B₁₁", "nominal_atomic_percent": {"B": 11.0, "Co": 24.0, "Fe": 65.0}, "how_its_cells_were_made": "The learned potential PET-OMat-S 1.0 cooled 4 melts of about 100 atoms (starting temperature 2400 to 2700 K) at 67 to 74 K/ps, with its pressure corrected to DFT's, to 45% of their starting temperature, and then to 300 K in a few ps. VASP, in r²SCAN at one k-point, with collinear spin from a ferromagnetic start, then relaxed each glass's atoms and volume at 0 K. So fast a quench leaves more disorder than a real glass has, and the composition may really crystallise or unmix.", "cell": "Number 1 of 4. One cell's values scatter about the glass's.", "atoms_in_the_cell": {"B": 11, "Co": 23, "Fe": 63}, "structure": {"method": "A learned potential's quench, relaxed in r²SCAN by VASP.", "cubic_cell_side_angstrom": 10.238, "positions_angstrom": {"B": [[9.77, 5.84, 0.36], [6.54, 1.33, 5.63], [7.34, 1.28, 8.7], [10.09, 8.66, 3.78], [0.14, 1.94, 7.21], [4.2, 5.87, 7.76], [2.56, 5.88, 2.86], [6.98, 3.96, 0.24], [2.39, 8.55, 0.2], [2.37, 1.16, 9.56], [8.46, 1.71, 2.06]], "Co": [[3.46, 5.23, 1.15], [7.3, 1.92, 0.41], [0.99, 7.07, 3.29], [4.92, 6.22, 5.85], [7.76, 3.65, 2.26], [8.08, 9.66, 9.03], [6.65, 7.63, 8.97], [3.81, 2.36, 3.01], [3.27, 9.66, 8.91], [3.62, 4.45, 3.95], [2.5, 8.99, 6.44], [7.26, 3.21, 5.9], [1.43, 8.06, 8.47], [1.8, 1.22, 3.02], [4.93, 1.39, 1.07], [1.12, 4.34, 0.57], [4.69, 2.5, 5.44], [4.39, 8.6, 4.86], [6.21, 10.03, 4.51], [9.78, 5.18, 2.37], [6.72, 0.21, 2.01], [4.74, 6.34, 3.37], [7.28, 3.37, 8.57]], "Fe": [[6.68, 7.63, 5.17], [1.78, 0.74, 7.52], [0.59, 7.9, 5.74], [0.79, 9.97, 9.72], [7.35, 5.53, 6.54], [0.55, 1.67, 1.01], [9.81, 3.03, 5.53], [5.38, 4.16, 7.25], [3.11, 4.55, 8.93], [8.49, 7.68, 7.15], [2.81, 6.87, 4.8], [3.25, 7.84, 2.14], [8.39, 1.29, 6.83], [4.44, 0.14, 6.89], [5.71, 5.44, 9.25], [8.23, 1.53, 4.27], [5.16, 3.08, 9.68], [8.92, 10.12, 0.91], [3.19, 0.72, 5.02], [0.91, 9.06, 1.71], [3.54, 2.3, 7.97], [0.5, 0.66, 5.31], [1.86, 3.78, 2.62], [4.33, 0.03, 2.95], [9.34, 7.44, 1.87], [5.68, 8.33, 2.82], [8.39, 5.74, 8.77], [5.98, 4.54, 4.44], [7.23, 8.32, 0.89], [3.52, 7.01, 9.5], [3.35, 4.46, 6.2], [7.72, 5.84, 0.74], [2.8, 0.22, 1.11], [8.73, 9.4, 5.37], [7.98, 8.88, 3.22], [9.95, 9.66, 7.48], [2.25, 6.36, 7.11], [5.4, 6.63, 1.03], [1.01, 5.07, 4.6], [3.01, 2.72, 0.62], [0.67, 5.51, 8.83], [9.94, 5.76, 6.59], [9.32, 1.55, 9.09], [6.11, 2.13, 3.41], [1.43, 6.69, 0.88], [4.71, 7.96, 7.52], [9.47, 7.81, 9.66], [5.89, 1.83, 7.46], [5.59, 0.25, 9.23], [9.33, 3.69, 7.76], [10.0, 2.85, 3.14], [1.98, 2.74, 4.96], [1.14, 2.71, 9.05], [8.52, 4.57, 4.37], [7.2, 6.29, 2.97], [5.46, 4.12, 1.8], [9.16, 3.74, 0.15], [1.98, 9.2, 3.95], [6.78, 9.59, 6.99], [9.04, 6.95, 4.5], [1.33, 3.87, 7.04], [9.82, 0.31, 3.05], [4.7, 8.98, 0.57]]}}, "density": {"method": "The volume that VASP's r²SCAN gave after the learned potential's quench.", "known_error": "Against 31 measured amorphous metals it was 3% high on average, and its root-mean-square error in a change was 9%.", "g_per_cm3": 7.73}}